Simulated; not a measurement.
{"formula": "BaIr4Sn6", "space_group": "I-42m", "property": "Mössbauer parameters", "of": {"nucleus": "119Sn"}, "method": {"name": "r²SCAN", "program": "dft", "known_error": "In our tests its isomer shifts missed 27 measured ones by 0.12 mm/s on average, and its splittings were typically a quarter off, and too large for tin(II)."}, "notes": ["The parameters are for atoms at rest. Velocities are for the γ ray of 23.87 keV. The splitting has the sign of eQVzz, for the excited level's tabulated quadrupole moment Q of −132 mb (Stone, IAEA, INDC(NDS)-0833, 2021). A site's number counts its element's sites in the structure's order.", "The isomer shift is against CaSnO₃ or SnO₂, from the density at the nucleus by a straight line that is fitted to the measured shifts of 27 sites. How well it ranks similar crystals hasn't been tested.", "Spin–orbit coupling is left out, which can move the gradients at and beside Ir and Sn. In our tests it moved some heavy elements' by next to nothing, and Bi's in Bi₂Se₃ by over half."], "values": {"sites": {"Sn1": {"isomer_shift_mm_per_s": 1.8, "quadrupole_splitting_mm_per_s": -2.37, "Vzz_1e21_V_per_m2": 28.6, "asymmetry": 0.01, "Vzz_axis": "along c"}, "Sn2": {"isomer_shift_mm_per_s": 1.81, "quadrupole_splitting_mm_per_s": 1.93, "Vzz_1e21_V_per_m2": -23.2, "asymmetry": 0.14, "Vzz_axis": "towards a neighbouring Ir"}}, "mean_isomer_shift_mm_per_s": 1.81}, "structure": {"cell": {"a": 7.116, "c": 9.68}, "sites": [["Ba", "2a", 0, 0, 0], ["Ir", "8i", 0.1756, 0.1756, 0.4165], ["Sn", "4c", 0, 0.5, 0], ["Sn", "8i", 0.1729, 0.1729, 0.6976]], "relaxed_in": "r²SCAN", "starting_structure": "a calculated one from the Open Quantum Materials Database"}, "ground_state": {"method": "r²SCAN", "program": "dft", "energy_above_hull_meV_per_atom": 0, "magnetic_order": "none"}, "notes_on_the_results": {"notes": ["By Löwdin's projections, Sn1's valence shell holds 1.40 s and 2.57 p electrons, of which the p orbital along the axis of Vzz holds 0.65 electrons, and the two across it 0.96 each on average; Sn2's valence shell holds 1.41 s and 2.61 p electrons, of which the p orbital along the axis of Vzz holds 1.02 electrons, and the two across it 0.79 each on average. These counts move charge from anions to cations, so they compare only between sites with like neighbours, and to about 0.03 electron. In our tests such counts followed large changes of a gradient, but not always those of about 10%. In a few test crystals an s electron was worth about +3.6 mm/s of shift, and a p electron −0.4."]}, "run_times": {"this_property": ["r²SCAN single point with electric field gradients (11 atoms, 9×9×9 k-mesh): 24 s on 16 vCPUs (Intel Xeon).", "r²SCAN single point with electric field gradients (11 atoms, 7×7×7 k-mesh): 30 s on 4 vCPUs (AMD EPYC).", "r²SCAN single point (11 atoms, 7×7×7 k-mesh): 41 s on 4 vCPUs (AMD EPYC).", "Together these used 11 vCPU-minutes."]}}